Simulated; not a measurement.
{"formula": "Ca4LuO(BO3)3", "space_group": "Cm", "property": "Seebeck coefficient against doping and temperature", "of": {"carriers": "holes"}, "method": {"name": "Boltzmann equation at a constant relaxation time, on HSE06's bands with spin–orbit coupling", "program": "The DFT code and BoltzTraP2 26.3.1", "known_error": "In our only tests with gaps over 1 eV in r²SCAN, on three oxides and TiCoSb, whose gaps reach 2.2 eV, it fell short of all 14 measured coefficients, typically by a third. Our tests had bands that were fitted to HSE06's levels at fewer k-points."}, "notes": ["Each mass is that of one parabolic band with as many holes and the same conductivity or Seebeck coefficient.", "The values without an axis are for grains of all orientations side by side. In so low a symmetry the axes are the conductivity's principal ones, which are found anew at each doping and temperature.", "While one sign of carrier conducts, the coefficient depends on how the relaxation time changes with energy, and not on its length. The second set of values has scattering in proportion to the density of states, which in doped crystals missed measurements by more, nearly always falling short, and sometimes had the wrong sign.", "Doping only moves the Fermi level in the static crystal's bands, which is crude at 10²¹ per cm³. Phonon drag and polarons are left out, and whether the crystal can be so doped or so heated isn't calculated.", "The remaining notes are on the crystal's structure and ground state.", "The gap in r²SCAN is typically 20 to 30% too narrow, by our tests."], "caution": "Some of these results are doubtful; see the notes after them.", "structure": {"cell": {"a": 8.043, "b": 15.949, "c": 3.487, "beta": 101.05}, "sites": [["Ca", "4b", 0, 0.1116, 0], ["Ca", "4b", 0.1177, 0.3172, 0.3208], ["Lu", "2a", 0.3632, 0, 0.6772], ["B", "2a", 0.7293, 0, 0.3715], ["B", "4b", 0.306, 0.1935, 0.752], ["O", "2a", 0.1943, 0, 0.1], ["O", "2a", 0.5545, 0, 0.2754], ["O", "4b", 0.146, 0.1745, 0.5559], ["O", "4b", 0.3158, 0.4253, 0.4194], ["O", "4b", 0.3318, 0.2677, 0.9531], ["O", "4b", 0.4395, 0.1386, 0.7441]], "relaxed_in": "r²SCAN", "starting_structure": "a calculated one from the Open Quantum Materials Database"}, "values": {"net_doping_per_cm3": [1e+18, 1e+19, 1e+20, 1e+21], "seebeck_coefficient_microvolt_per_K": {"300 K": [703, 505, 309, 127], "600 K": [768, 570, 371, 173], "900 K": [802, 603, 405, 206]}, "seebeck_coefficient_with_scattering_by_density_of_states_microvolt_per_K": {"300 K": [634, 436, 240, 66], "600 K": [722, 523, 326, 132], "900 K": [769, 570, 372, 176]}, "seebeck_coefficient_by_axis_microvolt_per_K": {"best conducting": {"300 K": [703, 505, 309, 129], "600 K": [767, 568, 370, 171], "900 K": [794, 596, 397, 196]}, "second": {"300 K": [701, 503, 307, 122], "600 K": [764, 566, 368, 169], "900 K": [800, 602, 403, 205]}, "third": {"300 K": [715, 518, 324, 158], "600 K": [806, 608, 410, 217], "900 K": [864, 666, 468, 274]}}, "conductivity_over_relaxation_time_1e18_per_ohm_m_s": {"300 K": [0.0067, 0.067, 0.66, 5.4], "600 K": [0.0038, 0.038, 0.37, 3.2], "900 K": [0.0025, 0.025, 0.24, 2.2]}, "conductivity_over_relaxation_time_by_axis_1e18_per_ohm_m_s": {"best conducting": {"300 K": [0.01, 0.1, 1.0, 8.2], "600 K": [0.0058, 0.058, 0.57, 5.0], "900 K": [0.0037, 0.037, 0.37, 3.3]}, "second": {"300 K": [0.0089, 0.089, 0.87, 7.1], "600 K": [0.0049, 0.049, 0.48, 4.1], "900 K": [0.0032, 0.032, 0.31, 2.8]}, "third": {"300 K": [0.00092, 0.0092, 0.09, 0.78], "600 K": [0.00064, 0.0064, 0.063, 0.58], "900 K": [0.00053, 0.0052, 0.052, 0.5]}}, "fermi_level_below_the_valence_band_top_eV": {"300 K": [-0.15, -0.09, -0.03, 0.05], "600 K": [-0.37, -0.25, -0.13, 0.0], "900 K": [-0.61, -0.43, -0.25, -0.06]}, "conductivity_mass_in_electron_masses": {"300 K": [4.2, 4.2, 4.3, 5.2], "600 K": [7.4, 7.5, 7.6, 8.8], "900 K": [11, 11, 12, 13]}, "seebeck_mass_in_electron_masses": {"300 K": [5.1, 5.1, 5.1, 4.9], "600 K": [4.2, 4.2, 4.2, 3.8], "900 K": [3.6, 3.6, 3.6, 3.4]}, "highest_power_factor_over_relaxation_time_1e10_W_per_m_K2_s": {"300 K": 9.6, "600 K": 9.8, "900 K": 9.3}, "doping_at_that_power_factor_per_cm3": {"300 K": 5e+20, "600 K": 8e+20, "900 K": 1e+21}, "seebeck_coefficient_at_that_power_factor_microvolt_per_K": {"300 K": 176, "600 K": 196, "900 K": 206}, "gap_of_these_bands_eV": 6.24}, "ground_state": {"method": "r²SCAN", "program": "dft", "energy_above_hull_meV_per_atom": 7, "magnetic_order": "none"}, "notes_on_the_results": {"notes": ["HSE06's levels were calculated at every k-point. A rough fit to them, from r²SCAN's bands, served only to choose the first of those k-points.", "The bands have a gap of 6.24 eV, against a gap of 5.12 eV in r²SCAN with spin–orbit coupling.", "Within 0.3 eV of their top, the valence bands have maxima at Γ (one valley), at a point near k = (0.3, 1, −0.17) (2 valleys, in one spin–orbit branch, 0.22 eV lower) and at a point near k = (0.07, 1, −0.28) (2 valleys, in one spin–orbit branch, 0.22 eV lower). Here k is in the reciprocal axes of the conventional cell. Valleys with a barrier of under 15 meV between them count as one. Where the coupling parts the spins, a valley that is named for a point may lie beside it. Where two bands cross, the interpolation can make the crossing look like a valley.", "The sums count the calculated bands' states within 1.2 eV of the band edges, with BoltzTraP2's limit on the Fermi function's argument (fd._FD_XMAX) set to 60. For the second set, our script finds the mean squared velocity at each energy in bins of 0.005 meV, on up to eight randomly shifted k-meshes.", "BoltzTraP2 interpolated the bands from 158 k-points that symmetry leaves distinct, and misses further points near the edges by about 1 meV. As a check, the sums were repeated with those further points in the interpolation, with other random shifts. That changes the given tables of Seebeck coefficients and conductivities by 1% or less, with a coefficient's size taken as at least 86 μV/K and at most 500.", "The highest power factor is sought among the dopings of 10¹⁷ to 10²¹ per cm³ that give the coefficient the carriers' own sign, and leave the Fermi level within 0.5 eV of the gap. At 900 K it is still rising at one of those limits."]}, "run_times": {"this_property": ["r²SCAN+SOC single point with band energies, 6 runs (18 atoms, 48 k-points): from 17 s (bands at 9 k-points) to 47 s (bands at 74 k-points) on 16 vCPUs (AMD EPYC), summing to 3.0 min.", "Gaussian-process model of a hybrid's correction to the bands, 4 runs: 2 to 3 s each on 4 vCPUs (Intel Xeon), summing to 9 s.", "HSE06+SOC single point with band energies, 3 runs (18 atoms, 20 k-points, light settings): from 2.8 min (bands at 12 k-points) to 3.3 min (bands at 18 k-points) on 16 vCPUs (AMD EPYC), summing to 8.8 min.", "HSE06+SOC single point with band energies, 3 runs (18 atoms, 20 k-points, light settings): from 3.5 min (bands at 9 k-points) to 45 min (bands at 92 k-points) on 16 vCPUs (Intel Xeon), summing to 65 min.", "BoltzTraP2, band interpolation and Boltzmann transport, 2 runs (18 atoms, 22 bands): 56 s (186 irreducible k-points) and 63 s (158 irreducible k-points) on 4 vCPUs (AMD EPYC).", "BoltzTraP2, band interpolation and search for valleys (18 atoms, 22 bands, 158 irreducible k-points): 6 s on 4 vCPUs (AMD EPYC).", "Together these used 21 vCPU-hours."]}}